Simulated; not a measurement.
{"formula": "CaMg2AsP", "space_group": "P3m1", "property": "phonon spectrum", "method": {"name": "harmonic phonons by finite displacements in r²SCAN", "program": "The DFT code for the forces and phonopy 4.13 for the interpolation, with our own scripts for the force constants and sums", "known_error": "In our tests of r²SCAN on insulators without moments, the highest optical frequency at Γ, without any longitudinal shift, was typically 1.3% from the measured one (91 crystals) and the entropy at 298 K 1.2% (62), with nine in ten within about 6 and 4%, but one soft polar mode was 30% too low."}, "notes": ["The force constants are from frozen waves at 8 distinct wavevectors, on a superlattice that is at least 14 Å across.", "The LO–TO splitting is from Born charges and ε∞ found by perturbation theory with r²SCAN.", "The optical frequencies at Γ are without the shift of the longitudinal modes.", "The sums over the modes are given whether or not the crystal survives to each temperature, and leave out anharmonicity and thermal expansion.", "An instability between the calculated wavevectors could be missed, as could a weak one to a uniform strain.", "The Debye temperature is that of a Debye spectrum with the same mean frequency, and can lie far from the usual one, which rests on the sound waves.", "The dispersion's lines are in the reciprocal axes of the conventional cell, and run from Γ up to the wave that doubles the primitive cell. A point with * is interpolated, which is least sure for the lowest branches, and can make a real mode imaginary. At ζ = 0 the longitudinal modes have their shift for that direction.", "The remaining notes are on the crystal's structure and ground state.", "The gap in r²SCAN is typically 20 to 30% too narrow, by our tests."], "structure": {"cell": {"a": 4.288, "c": 7.034}, "sites": [["Ca", "1a", 0, 0, 0], ["Mg", "1b", "1/3", "2/3", 0.3573], ["Mg", "1c", "2/3", "1/3", 0.626], ["As", "1b", "1/3", "2/3", 0.7464], ["P", "1c", "2/3", "1/3", 0.2509]], "relaxed_in": "r²SCAN", "starting_structure": "a calculated one from the Open Quantum Materials Database"}, "values": {"has_imaginary_modes": false, "highest_frequency_cm-1": 363, "optical_frequencies_at_gamma_cm-1": [138, 138, 163, 163, 180, 238, 258, 283, 283, 300, 312, 312], "highest_longitudinal_frequency_at_gamma_cm-1": 363, "frequencies_at_zone_boundary_cm-1": {"A": [77, 77, 101, 101, 112, 163, 174, 174, 245, 276, 284, 284, 311, 311, 345], "M": [96, 126, 144, 153, 155, 170, 174, 210, 226, 248, 275, 276, 305, 323, 331], "L": [98, 106, 145, 148, 154, 173, 178, 217, 225, 234, 277, 279, 304, 315, 352]}, "dispersion_cm-1": {"(ζ, 0, 0)": {"ζ = 0": [0, 0, 0, 138, 140, 163, 176, 180, 238, 258, 283, 297, 300, 312, 363], "ζ = 1/8*": [40, 44, 71, 142, 152, 162, 171, 184, 233, 254, 280, 282, 310, 312, 362], "ζ = 1/4": [71, 84, 126, 148, 158, 165, 171, 192, 226, 242, 271, 279, 308, 318, 357], "ζ = 3/8*": [89, 115, 146, 150, 154, 169, 172, 206, 228, 238, 273, 276, 306, 320, 344], "ζ = 1/2": [96, 126, 144, 153, 155, 170, 174, 210, 226, 248, 275, 276, 305, 323, 331]}, "(ζ, ζ, 0)": {"ζ = 0": [0, 0, 0, 138, 140, 163, 176, 180, 238, 258, 283, 297, 300, 312, 363], "ζ = 1/6*": [87, 95, 133, 149, 158, 169, 175, 193, 225, 238, 269, 281, 309, 316, 351], "ζ = 1/4": [115, 123, 148, 149, 156, 168, 196, 210, 222, 231, 266, 280, 309, 315, 331], "ζ = 1/3*": [126, 129, 151, 153, 161, 162, 208, 213, 219, 233, 262, 280, 314, 314, 317], "ζ = 1/2": [96, 126, 144, 153, 155, 170, 174, 210, 226, 248, 275, 276, 305, 323, 331]}, "(0, 0, ζ)": {"ζ = 0": [0, 0, 0, 138, 138, 163, 163, 207, 258, 260, 283, 283, 312, 312, 342], "ζ = 1/8*": [23, 23, 35, 133, 133, 165, 165, 203, 252, 266, 283, 283, 312, 312, 342], "ζ = 1/4*": [46, 46, 68, 123, 123, 170, 170, 191, 248, 272, 284, 284, 311, 311, 343], "ζ = 3/8*": [66, 66, 97, 110, 110, 173, 173, 174, 246, 275, 284, 284, 311, 311, 344], "ζ = 1/2": [77, 77, 101, 101, 112, 163, 174, 174, 245, 276, 284, 284, 311, 311, 345]}}, "density_of_states": {"bin_width_cm-1": 20, "percent_of_modes": [0, 0, 1, 2, 4, 7, 6, 12, 12, 5, 5, 11, 2, 10, 3, 10, 5, 4, 0]}, "mean_frequency_cm-1": 211, "mean_frequency_by_element_cm-1": {"Ca": 162, "Mg": 249, "As": 153, "P": 243}, "debye_temperature_of_the_mean_frequency_K": 405, "widest_gap_cm-1": 0, "zero_point_energy_meV_per_atom": 39.3, "vibrational_free_energy_meV_per_atom": {"50 K": 39, "100 K": 37, "200 K": 23, "298 K": -1, "600 K": -116, "1000 K": -328}, "vibrational_entropy_J_per_K_mol_atoms": {"50 K": 1.6, "100 K": 7.3, "200 K": 19.0, "298 K": 27.7, "600 K": 44.2, "1000 K": 56.8}, "isochoric_heat_capacity_J_per_K_mol_atoms": {"50 K": 4.3, "100 K": 12.7, "200 K": 20.4, "298 K": 22.7, "600 K": 24.3, "1000 K": 24.7}, "isochoric_specific_heat_at_298_K_J_per_g_K": 0.583, "mean_on_site_force_constant_N_per_m": {"Ca": 66, "Mg": 96, "As": 120, "P": 116}, "rms_displacement_along_one_axis_at_298_K_Å": {"Ca": 0.096, "Mg": 0.093, "As": 0.083, "P": 0.083}, "rms_displacement_along_one_axis_at_0_K_Å": {"Ca": 0.053, "Mg": 0.057, "As": 0.041, "P": 0.051}, "rms_displacement_by_axis_at_298_K_Å": {"Ca": {"c": 0.094, "perpendicular to c": 0.097}, "Mg": {"c": 0.094, "perpendicular to c": 0.093}, "As": {"c": 0.085, "perpendicular to c": 0.082}, "P": {"c": 0.085, "perpendicular to c": 0.083}}}, "ground_state": {"method": "r²SCAN", "program": "dft", "energy_above_hull_meV_per_atom": 4, "magnetic_order": "none"}, "notes_on_the_results": {"notes": ["The zone's boundary is listed only where a wave doubles the cell. The softest mode there has 67% of its kinetic energy on As and 22% on Mg, and moves the atoms mostly perpendicular to c.", "The spectrum has no gap wider than 6 cm⁻¹."]}, "run_times": {"this_property": ["r²SCAN single point, 11 runs (5 atoms, 288 k-points): 11 to 23 s each on 4 vCPUs (AMD EPYC), summing to 3.6 min.", "r²SCAN single point, 61 runs: from 5 s (10 atoms, 144 k-points) to 28 s (20 atoms, 72 k-points) on 16 vCPUs, summing to 15 min.", "r²SCAN DFPT permittivity and Born charges with their ground state (5 atoms, 196 k-points, further k-points of its own for the field's response): 27 s on 4 vCPUs (AMD EPYC).", "phonopy, phonon spectrum and thermal properties from given force constants (5 atoms): 2 s on 4 vCPUs (Intel Xeon).", "phonopy, phonon density of states from given force constants (5 atoms): 1 s on 4 vCPUs (Intel Xeon).", "phonopy, phonon dispersion from given force constants (5 atoms): 1 s on 4 vCPUs (Intel Xeon).", "Together these used 4.3 vCPU-hours."]}}